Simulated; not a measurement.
{"material": "amorphous Si₂₈Sr₂₆Al₂₃Zr₂₃ oxynitride with 44% N", "nominal_atomic_percent": {"Al": 9.86, "N": 25.13, "O": 31.99, "Si": 12.01, "Sr": 11.15, "Zr": 9.86}, "how_its_cells_were_made": "The learned potential PET-MAD-S 1.6 cooled 6 melts of about 102 atoms (starting temperature 4100 to 4400 K) at 90 to 97 K/ps, with its pressure corrected to DFT's, to 45% of their starting temperature, and then to 300 K in a few ps. VASP, in r²SCAN+rVV10 without spin, then relaxed each glass's atoms and volume at 0 K. Springs kept the hot anions from pairing. So fast a quench leaves more disorder than a real glass has, and the composition may really crystallise or unmix.", "cell": "Number 5 of 6. One cell's values scatter about the glass's.", "atoms_in_the_cell": {"Al": 10, "N": 26, "O": 32, "Si": 12, "Sr": 12, "Zr": 10}, "structure": {"method": "A learned potential's quench, last relaxed in r²SCAN+rVV10 by our DFT code.", "cubic_cell_side_angstrom": 11.201, "positions_angstrom": {"Al": [[11.18, 1.44, 1.8], [3.12, 4.01, 4.04], [7.38, 5.88, 2.53], [2.88, 4.28, 9.22], [8.85, 6.72, 8.66], [10.38, 0.23, 10.17], [0.52, 8.24, 6.75], [10.11, 2.17, 7.81], [2.5, 6.68, 10.01], [8.8, 3.19, 3.24]], "N": [[6.9, 9.99, 5.08], [10.05, 9.05, 6.89], [6.63, 3.95, 7.2], [3.4, 8.51, 1.64], [0.41, 1.38, 11.14], [3.62, 10.26, 7.24], [4.14, 2.65, 0.18], [9.06, 0.81, 6.78], [1.45, 0.69, 6.18], [2.12, 5.75, 8.47], [10.05, 10.89, 4.37], [9.84, 0.22, 1.56], [1.58, 0.78, 2.64], [1.75, 3.23, 1.08], [8.91, 3.25, 5.03], [4.06, 3.04, 8.45], [3.53, 10.76, 4.56], [7.26, 1.42, 0.74], [1.3, 7.86, 10.95], [6.08, 1.47, 6.06], [3.32, 5.26, 10.87], [5.88, 1.23, 9.56], [0.83, 6.56, 6.06], [8.49, 0.33, 9.7], [10.36, 9.59, 9.93], [7.93, 10.25, 2.6]], "O": [[1.2, 8.44, 8.35], [3.7, 4.5, 2.4], [4.13, 0.73, 2.25], [4.17, 4.6, 5.31], [10.73, 4.2, 10.92], [3.4, 2.31, 4.23], [7.75, 5.52, 9.34], [5.34, 6.08, 8.4], [6.04, 3.97, 9.96], [10.35, 2.81, 2.53], [1.42, 9.34, 5.69], [2.75, 10.46, 10.92], [3.72, 8.03, 10.17], [7.54, 6.02, 4.32], [8.43, 6.63, 1.34], [6.75, 10.55, 7.8], [7.93, 8.14, 9.07], [9.29, 5.96, 7.12], [7.69, 4.15, 2.26], [11.13, 3.48, 7.17], [5.75, 6.42, 2.05], [10.53, 6.86, 9.28], [6.5, 10.12, 11.07], [1.71, 6.73, 3.32], [1.53, 3.19, 9.52], [7.86, 1.63, 3.17], [10.46, 5.93, 3.9], [8.75, 2.87, 8.62], [1.5, 4.47, 4.45], [10.98, 0.81, 8.53], [10.34, 8.8, 2.59], [4.28, 7.69, 4.33]], "Si": [[7.03, 0.42, 10.61], [2.54, 10.6, 5.98], [2.74, 8.82, 0.12], [0.76, 5.97, 4.45], [5.0, 2.64, 9.89], [0.22, 8.32, 9.66], [3.2, 4.02, 0.8], [8.16, 0.59, 1.86], [9.67, 10.26, 2.83], [3.07, 0.83, 3.55], [6.41, 4.9, 8.6], [0.7, 3.09, 10.93]], "Sr": [[8.91, 8.04, 4.71], [1.5, 9.25, 3.23], [4.88, 9.95, 9.3], [2.15, 0.98, 8.53], [3.66, 6.85, 6.61], [10.88, 6.11, 1.46], [5.7, 2.64, 2.28], [8.6, 8.85, 0.44], [5.73, 6.69, 10.83], [5.44, 9.72, 2.82], [8.44, 3.63, 10.96], [0.22, 2.53, 4.81]], "Zr": [[8.68, 9.84, 8.34], [0.27, 5.38, 7.71], [5.38, 10.73, 6.13], [2.62, 1.11, 0.8], [3.83, 6.83, 2.73], [10.82, 10.9, 6.27], [7.36, 1.54, 7.92], [8.14, 4.8, 5.83], [8.05, 0.44, 4.9], [4.88, 3.11, 6.51]]}}, "density": {"method": "The volume that VASP's r²SCAN+rVV10 gave after the learned potential's quench.", "known_error": "It was 4% from the measured density (root mean square) in 45 oxide glasses and dense films.", "g_per_cm3": 4.07}, "thermal_conductivity": {"method": "Calculated by the harmonic theory of Allen and Feldman, in r²SCAN+rVV10 without spin, by our plane-wave PAW DFT code. That relaxed the cell's atoms again at its volume, to 0.003 eV/Å, and found its force constants by perturbation theory, at 500 eV and Γ. They were interpolated to 4×4×4 wavevectors, with the long-ranged forces of the Born charges. A mode's diffusivity sums its couplings to the others by the heat flux, and we gave that sum's delta function a Gaussian's standard deviation of 1.2 meV, which is four spacings of the lower half of the modes. The modes have Bose–Einstein statistics, and the structure is frozen at every temperature. Anharmonicity, the long free paths of sound waves, any electrons' heat and a film's interfaces are left out.", "known_error": "It usually reads low, and it failed its check on films. For about 55 bulk oxide glasses at room temperature, it gave a median 0.8 of the measured value, and 0.65 to 1.1 for eight in ten. About a quarter of those were measured as diffusivities, which we multiplied by our own heat capacities. For 19 oxide and nitride films the median was 0.8 too, but that range was 0.5 to 1.6, and it predicted the changes between one laboratory's films no better than assuming none. In–Zn and In–Ga–Zn oxides read 0.45 to 0.75, and no oxide of Hf or Zr could be checked. Other temperatures are nearly unchecked, and the cold values can be much lower still, as Si₃N₄'s was at 100 K.", "at_300_k_w_per_m_k": 0.724, "along_x_y_and_z_at_300_k_w_per_m_k": [0.758, 0.725, 0.69], "by_temperature_w_per_m_k": {"100 K": 0.377, "150 K": 0.51, "200 K": 0.604, "250 K": 0.673, "300 K": 0.724, "400 K": 0.791, "500 K": 0.83, "600 K": 0.854}}, "dielectric_response": {"method": "Perturbation theory in r²SCAN+rVV10 by our DFT code, on a shifted 2×2×2 mesh, with the ions' part from the harmonic modes at Γ. One soft mode can dominate that part in a cell.", "known_error": "These weren't themselves checked against measurements. In 356 oxide cells both constants were a median 2% above those of a method in VASP, whose static constant erred by about 25% against measured oxides. That one was 1.6 to 1.8 times too high for five of nine films with much La or Zr, and only 0.4 to 0.6 of the four highest measured constants, those of Nb₂O₅, SrTa₂O₆, LaLuO₃ and a bismuth borate.", "electronic_dielectric_constant": 3.96, "static_dielectric_constant": 13.4, "mean_born_charges_e": {"Al": 2.73, "N": -2.54, "O": -2.13, "Si": 2.99, "Sr": 2.55, "Zr": 4.05}}, "run_times": ["r²SCAN+rVV10 relaxation, perturbation theory with a field and Allen–Feldman sums in our DFT code (102 atoms): 578 s on 16 vCPUs (AMD EPYC)."]}